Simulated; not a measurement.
{"formula": "Mg2In2Te5", "space_group": "P-3m1", "property": "lattice thermal conductivity", "of": {"temperature_K": 300}, "method": {"name": "the phonons' Boltzmann equation with three-phonon, four-phonon and isotope scattering, and wave-like tunnelling between branches, on forces from r²SCAN+rVV10", "program": "The DFT code, phono3py 4.13 and FourPhonon 1.3, with our own scripts for the force constants", "known_error": "In our test of r²SCAN+rVV10 near 300 K on 14 crystals of layers or chains, and none of molecules, it was typically a factor of 1.4 from the measured value, and mostly too high."}, "notes": ["The crystal is taken as perfectly ordered, and any mixing of its elements on one kind of site, as in a solid solution, would usually lower the conductivity, and greatly if their masses differ widely.", "The conductivity is a mean over directions, for the perfect lattice as it is at 0 K, whether or not that survives to this temperature.", "The force constants were fitted to the forces in 100 randomly displaced supercells, with Born charges found by perturbation theory with r²SCAN.", "Across weak bonds the value is the least sure: in three layered crystals, other random supercells moved it by 11 to 24%, and the ratio of the best direction to the worst by up to 37%.", "The strongest bonds set the cubic forces' share, which says little of a loosely held atom.", "The carriers' medians are weighted by the heat that each mode carries, and that of the free path needn't be the product of the other two. These medians follow whichever modes still carry the heat, so more scattering can raise them.", "The carriers' speed along a direction is only its part that way, and the figures that name no direction are of the mean.", "Branches are counted from the lowest at each wavevector.", "The phonons' mesh has 867 wavevectors, and a listed mode's share of the heat is that of all its equivalent wavevectors together. The modes nearest Γ also stand for the longer waves that the mesh misses, so their shares, and those of the lowest frequencies, depend on the mesh. The four-phonon rates are sampled at random, so the lifetime and share of a mode that is scattered mostly that way can be far off.", "Tunnelling between branches is in the conductivity, and is left out of the shares of the heat and of the medians.", "An element's sites are numbered in the order in which the structure lists them.", "Wavevectors q are in the reciprocal axes of the conventional cell.", "The values leave out spin–orbit coupling.", "The remaining notes are on the crystal's structure and ground state.", "Without spin–orbit coupling, a narrow gap in r²SCAN+rVV10 of a compound of Sb, Te, Hg or Tl can be too wide as well as too narrow.", "With spin–orbit coupling a gap in r²SCAN+rVV10 is usually too narrow, so it needn't be nearer the real one than the gap without."], "caution": "Some of these results are doubtful; see the notes after them.", "structure": {"cell": {"a": 4.343, "c": 17.788}, "sites": [["Mg", "2d", "1/3", "2/3", 0.0967], ["In", "2d", "1/3", "2/3", 0.6706], ["Te", "1a", 0, 0, 0], ["Te", "2d", "1/3", "2/3", 0.4049], ["Te", "2d", "1/3", "2/3", 0.8228]], "relaxed_in": "r²SCAN+rVV10", "starting_structure": "a calculated one, made by putting other elements into a structure from the Materials Project or the Crystallography Open Database and relaxing it with the learned potential PET-OMat"}, "values": {"conductivity_W_per_m_K": 1.7, "conductivity_by_axis_W_per_m_K": {"a": 2.2, "b": 2.2, "c": 0.63}, "isotopically_pure_conductivity_W_per_m_K": 1.7, "conductivity_in_100_nm_grains_W_per_m_K": 1.2, "conductivity_by_axis_within_one_100_nm_grain_W_per_m_K": {"a": 1.6, "b": 1.6, "c": 0.4}, "frequency_below_which_heat_is_carried_in_100_nm_grains_cm-1": {"50%": 42, "90%": 70}, "percent_of_heat_by_the_lowest_three_branches_in_100_nm_grains": 40, "lattice_thermal_diffusivity_mm2_per_s": 1.3, "isochoric_heat_capacity_MJ_per_m3_K": 1.24, "heat_carriers": {"median_free_path_nm": 20, "median_speed_km_per_s": 1.5, "median_lifetime_ps": 12, "percent_of_heat_capacity_that_carries_half_the_heat": 1.7}, "heat_carriers_along_the_best_direction": {"median_speed_km_per_s": 1.3, "median_lifetime_ps": 11, "percent_of_heat_capacity_that_carries_half_the_heat": 1.4}, "heat_carriers_along_the_worst_direction": {"median_speed_km_per_s": 1.0, "median_lifetime_ps": 46, "percent_of_heat_capacity_that_carries_half_the_heat": 0.11}, "frequency_below_which_heat_is_carried_cm-1": {"50%": 33, "90%": 66}, "percent_of_heat_by_frequency_cm-1": {"0 to 10": 8, "10 to 20": 22, "20 to 30": 16, "30 to 40": 14, "40 to 50": 13, "50 to 60": 12, "60 to 70": 7, "70 to 80": 3, "80 to 90": 1, "over 90": 4}, "percent_of_heat_by_branch": {"1": 13, "2": 21, "3": 17, "4": 10, "5": 9, "6": 6, "7 to 27": 25}, "modes_that_carry_the_most_heat": [{"branch": 3, "at": "q = (1/17, 0, 0)", "equivalent_wavevectors": 6, "frequency_cm-1": 18, "speed_km_per_s": 3.3, "lifetime_ps": 54, "percent_of_heat": 6.0}, {"branch": 2, "at": "q = (1/17, 0, 0)", "equivalent_wavevectors": 6, "frequency_cm-1": 9, "speed_km_per_s": 1.7, "lifetime_ps": 140, "percent_of_heat": 4.1}, {"branch": 1, "at": "q = (1/17, 0, 0)", "equivalent_wavevectors": 6, "frequency_cm-1": 7, "speed_km_per_s": 1.5, "lifetime_ps": 120, "percent_of_heat": 2.9}, {"branch": 2, "at": "q = (1/17, 0, 1/3)", "equivalent_wavevectors": 6, "frequency_cm-1": 15, "speed_km_per_s": 1.6, "lifetime_ps": 74, "percent_of_heat": 2.1}, {"branch": 2, "at": "q = (0, 1/17, 1/3)", "equivalent_wavevectors": 6, "frequency_cm-1": 15, "speed_km_per_s": 1.5, "lifetime_ps": 80, "percent_of_heat": 2.0}, {"branch": 4, "at": "q = (0, 1/17, 1/3)", "equivalent_wavevectors": 6, "frequency_cm-1": 21, "speed_km_per_s": 2.2, "lifetime_ps": 35, "percent_of_heat": 2.0}, {"branch": 2, "at": "q = (1/17, 1/17, 0)", "equivalent_wavevectors": 6, "frequency_cm-1": 17, "speed_km_per_s": 1.9, "lifetime_ps": 60, "percent_of_heat": 1.9}, {"branch": 2, "at": "q = (1/17, 1/17, 1/3)", "equivalent_wavevectors": 12, "frequency_cm-1": 20, "speed_km_per_s": 1.7, "lifetime_ps": 38, "percent_of_heat": 1.9}], "heat_capacity_weighted_anharmonic_linewidth_percent_of_frequency": 5.2, "cubic_forces_at_classical_thermal_displacements_percent_of_harmonic": 23, "four_phonon_percent_of_heat_carrying_phonons_scattering": 17, "tunnelling_percent_of_conductivity": 7}, "ground_state": {"method": "r²SCAN+rVV10", "program": "dft", "energy_above_hull_meV_per_atom": 20, "magnetic_order": "none"}, "notes_on_the_results": {"notes": ["The conductivity would be 21% higher without four-phonon scattering, and 3% lower in the relaxation-time approximation.", "Our own correction for the longest sound waves, which phono3py's mesh samples poorly, gives 9% of the conductivity.", "The grains' walls are taken to scatter every phonon. The conductivity in grains includes 0.11 W/(m K) of tunnelling, which was calculated again with the walls' scattering added to the modes' widths. The values by axis within one grain include tunnelling.", "Tunnelling isn't calculated again for the mean values without four-phonon scattering and with one isotope of each element, but is held at 0.11 W/(m K).", "By the fitted force constants, the lowest optical mode at Γ is 23 cm⁻¹, moving the atoms mostly perpendicular to c, with 52% of its kinetic energy on Te (49% on Te2) and 48% on In; and the lowest mode of the waves that double the cell, at A, is 12 cm⁻¹, moving the atoms mostly perpendicular to c, with 76% of its kinetic energy on Te (42% on Te3 and 17% on Te1) and 15% on In. Under 40 cm⁻¹ the fit can be off by tens of cm⁻¹, and can hide a weak instability. A mode can be low because its atoms are heavy, so these shares needn't show which atom is held most loosely.", "At 300 K its phonons are strongly damped. Heat then also shifts their frequencies, which is left out, and can change the value by a third or more.", "A separate calculation of its harmonic spectrum, by frozen waves, found no imaginary mode at its own wavevectors.", "The remaining notes are on the crystal's structure and ground state.", "The crystal's relaxation moved far from the starting structure."]}, "run_times": {"this_property": ["Drawing of randomly displaced supercells: 1 s on 4 vCPUs (AMD EPYC).", "r²SCAN+rVV10 single point, 100 runs: from 7 s (45 atoms, 4 k-points) to 39 s (45 atoms, 24 k-points) on 16 vCPUs (AMD EPYC), summing to 19 min.", "r²SCAN+rVV10 single point, 4 runs (36 atoms, 4 k-points): 12 to 19 s each on 4 vCPUs (AMD EPYC), summing to 67 s.", "r²SCAN DFPT permittivity and Born charges with their ground state (9 atoms, 98 k-points, 300-point k-mesh for the density and further k-points of its own for the field's response): 89 s on 16 vCPUs (AMD EPYC).", "phono3py and FourPhonon, phonon Boltzmann transport with three-phonon scattering and randomly sampled four-phonon processes, after a fit of force constants to given forces (9 atoms, 867 three-phonon q-points): 2.9 min on 16 vCPUs (AMD EPYC).", "Together these used 6.2 vCPU-hours."]}}